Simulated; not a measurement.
{"material": "amorphous Ge₀.₆Si₀.₄O₂ on GaN", "family": "amorphous insulators on GaN and silicon carbide", "design": {"channel": "GaN", "host": "Ge", "guest": "Si", "share": 0.4, "nitrogen": 0}, "what": "one periodic stack of amorphous Ge₀.₆Si₀.₄O₂ and GaN(0001), with two interfaces", "formula": "Ga120Ge24H18N120O89Si16", "method": "Quenched from the melt with the learned potential PET-MAD, and partly relaxed in r²SCAN with the channel's inner planes held. The barriers use this stack's line-up, HSE06 edges for the channel, and dielectric-dependent PBE0 edges for the vibrating glass. The channel is two mirrored halves, whose backs are capped with hydrogen and face each other across a gap.", "check_against_measurements": {"summary": "Barriers for holes were compared with 18 photoemission values from three groups, mostly of simple oxides on GaN. A change of insulator within one group's values was 0.63 eV off, against 1.03 eV for predicting no change, but among the metal oxides alone it was hardly better than predicting no change. Barriers for electrons failed the same check (1.6 eV off, no better than no change), and oxynitrides, the interface's own dipole and the other properties are unchecked.", "properties": {"barrier for holes": {"bar": "missed, with an error in a change of 0.63 eV, where 0.5 was allowed and predicting no change gives 1.03", "least_change_taken_as_resolved": "0.65 eV"}}, "failed": {"barrier for electrons": "an error in a change of 1.63 eV, against a bar of 0.50 and 1.60 for predicting no change"}}, "known_limit": "Against 12 measured cases on GaN and SiC, ten of this method's conduction edges were within about 0.8 eV, as often high as low. MgO's was about 3 eV too low, and that of an oxide of Al and Ti 1.5 eV too high. So a change in the barrier for electrons between insulators was no better than predicting none.", "caveats": ["By our own rule, a cell is partly crystallised if its cations' strongest Bragg peak is over half a perfect crystal's. Glassy ones have 0.15 to 0.4 of it, and some lie between.", "The hybrid's gaps of these glasses can miss those of real films by about 2 eV either way. Silica's is 9.9 eV against a measured 8.9 (Afanas'ev and Stesmans, 2000), and MgO's barriers on GaN are 2.3 eV for holes and 0.1 for electrons, against a measured 1.2 and 2.8 (Supardan and colleagues, 2019)."], "quench_ps": 14.1, "partly_crystallised": false, "strongest_bragg_peak_of_the_cations": 0.238, "barriers_ev": {"electrons": 2.613, "holes": 2.035}, "r2scan_gap_at_one_k_point_ev": 2.28, "largest_force_left_ev_angstrom": 0.079, "structure_from_learned_potential": {"lattice_angstrom": [[9.567, 5.524, 0.0], [-9.567, 5.524, 0.0], [0.0, 0.0, 48.598]], "sites_fractional": [["Ga", 0.9982, 0.4988, 0.5787], ["Ga", 0.1705, 0.8393, 0.5714], ["Ga", 0.0013, 0.0047, 0.5764], ["Ga", 0.1629, 0.3336, 0.5754], ["Ga", 0.3389, 0.6692, 0.5724], ["Ga", 0.3351, 0.1726, 0.577], ["Ga", 0.5023, 0.5073, 0.5763], ["Ga", 0.6732, 0.8396, 0.5794], ["Ga", 0.4982, 0.0018, 0.5777], ["Ga", 0.6743, 0.3377, 0.5799], ["Ga", 0.8276, 0.667, 0.5786], ["Ga", 0.8354, 0.1679, 0.5774], ["N", 0.1691, 0.6692, 0.5654], ["N", 0.3339, 0.0063, 0.5626], ["N", 0.1684, 0.1707, 0.5629], ["N", 0.3287, 0.4991, 0.5625], ["N", 0.5027, 0.8366, 0.5644], ["N", 0.5063, 0.3393, 0.5656], ["N", 0.6672, 0.6736, 0.5634], ["N", 0.8359, 0.0024, 0.5633], ["N", 0.6655, 0.1667, 0.565], ["N", 0.8362, 0.5054, 0.5647], ["N", 0.9994, 0.8334, 0.565], ["N", 0.9997, 0.3362, 0.5634], ["Ga", 0.1656, 0.6651, 0.5233], ["Ga", 0.3349, 0.0023, 0.5228], ["Ga", 0.1668, 0.1669, 0.5234], ["Ga", 0.3327, 0.4986, 0.5227], ["Ga", 0.5025, 0.8352, 0.5238], ["Ga", 0.5019, 0.3344, 0.5247], ["Ga", 0.667, 0.6684, 0.524], ["Ga", 0.8332, 0.0002, 0.5239], ["Ga", 0.667, 0.1673, 0.5246], ["Ga", 0.8331, 0.5006, 0.5246], ["Ga", 0.9977, 0.8329, 0.5237], ["Ga", 0.9995, 0.3331, 0.5237], ["N", 0.0, 0.5, 0.5107], ["N", 0.1667, 0.8333, 0.5107], ["N", 0.0, 0.0, 0.5107], ["N", 0.1667, 0.3333, 0.5107], ["N", 0.3333, 0.6667, 0.5107], ["N", 0.3333, 0.1667, 0.5107], ["N", 0.5, 0.5, 0.5107], ["N", 0.6667, 0.8333, 0.5107], ["N", 0.5, 0.0, 0.5107], ["N", 0.6667, 0.3333, 0.5107], ["N", 0.8333, 0.6667, 0.5107], ["N", 0.8333, 0.1667, 0.5107], ["Ga", 0.0, 0.5, 0.4705], ["Ga", 0.1667, 0.8333, 0.4705], ["Ga", 0.0, 0.0, 0.4705], ["Ga", 0.1667, 0.3333, 0.4705], ["Ga", 0.3333, 0.6667, 0.4705], ["Ga", 0.3333, 0.1667, 0.4705], ["Ga", 0.5, 0.5, 0.4705], ["Ga", 0.6667, 0.8333, 0.4705], ["Ga", 0.5, 0.0, 0.4705], ["Ga", 0.6667, 0.3333, 0.4705], ["Ga", 0.8333, 0.6667, 0.4705], ["Ga", 0.8333, 0.1667, 0.4705], ["N", 0.1667, 0.6667, 0.4573], ["N", 0.3333, 1.0, 0.4573], ["N", 0.1667, 0.1667, 0.4573], ["N", 0.3333, 0.5, 0.4573], ["N", 0.5, 0.8333, 0.4573], ["N", 0.5, 0.3333, 0.4573], ["N", 0.6667, 0.6667, 0.4573], ["N", 0.8333, 1.0, 0.4573], ["N", 0.6667, 0.1667, 0.4573], ["N", 0.8333, 0.5, 0.4573], ["N", 0.0, 0.8333, 0.4573], ["N", 1.0, 0.3333, 0.4573], ["Ga", 0.1667, 0.6667, 0.417], ["Ga", 0.3333, 1.0, 0.417], ["Ga", 0.1667, 0.1667, 0.417], ["Ga", 0.3333, 0.5, 0.417], ["Ga", 0.5, 0.8333, 0.417], ["Ga", 0.5, 0.3333, 0.417], ["Ga", 0.6667, 0.6667, 0.417], ["Ga", 0.8333, 1.0, 0.417], ["Ga", 0.6667, 0.1667, 0.417], ["Ga", 0.8333, 0.5, 0.417], ["Ga", 0.0, 0.8333, 0.417], ["Ga", 1.0, 0.3333, 0.417], ["N", 0.0, 0.5, 0.4038], ["N", 0.1667, 0.8333, 0.4038], ["N", 0.0, 0.0, 0.4038], ["N", 0.1667, 0.3333, 0.4038], ["N", 0.3333, 0.6667, 0.4038], ["N", 0.3333, 0.1667, 0.4038], ["N", 0.5, 0.5, 0.4038], ["N", 0.6667, 0.8333, 0.4038], ["N", 0.5, 0.0, 0.4038], ["N", 0.6667, 0.3333, 0.4038], ["N", 0.8333, 0.6667, 0.4038], ["N", 0.8333, 0.1667, 0.4038], ["Ga", 0.0, 0.5, 0.3636], ["Ga", 0.1667, 0.8333, 0.3636], ["Ga", 0.0, 0.0, 0.3636], ["Ga", 0.1667, 0.3333, 0.3636], ["Ga", 0.3333, 0.6667, 0.3636], ["Ga", 0.3333, 0.1667, 0.3636], ["Ga", 0.5, 0.5, 0.3636], ["Ga", 0.6667, 0.8333, 0.3636], ["Ga", 0.5, 0.0, 0.3636], ["Ga", 0.6667, 0.3333, 0.3636], ["Ga", 0.8333, 0.6667, 0.3636], ["Ga", 0.8333, 0.1667, 0.3636], ["N", 0.1667, 0.6667, 0.3504], ["N", 0.3333, 1.0, 0.3504], ["N", 0.1667, 0.1667, 0.3504], ["N", 0.3333, 0.5, 0.3504], ["N", 0.5, 0.8333, 0.3504], ["N", 0.5, 0.3333, 0.3504], ["N", 0.6667, 0.6667, 0.3504], ["N", 0.8333, 1.0, 0.3504], ["N", 0.6667, 0.1667, 0.3504], ["N", 0.8333, 0.5, 0.3504], ["N", 0.0, 0.8333, 0.3504], ["N", 1.0, 0.3333, 0.3504], ["H", 0.3333, 1.0, 0.3294], ["H", 0.1667, 0.1667, 0.3294], ["H", 0.3333, 0.5, 0.3294], ["H", 0.5, 0.8333, 0.3294], ["H", 0.6667, 0.6667, 0.3294], ["H", 0.6667, 0.1667, 0.3294], ["H", 0.8333, 0.5, 0.3294], ["H", 0.0, 0.8333, 0.3294], ["H", 1.0, 0.3333, 0.3294], ["Ga", 0.0007, 0.4978, 0.0002], ["Ga", 0.1633, 0.831, 0.0054], ["Ga", 0.9982, 0.9991, 0.9992], ["Ga", 0.1643, 0.3316, 0.9997], ["Ga", 0.3355, 0.6624, 0.9971], ["Ga", 0.331, 0.1685, 0.9991], ["Ga", 0.502, 0.4974, 0.9989], ["Ga", 0.6726, 0.8347, 0.0011], ["Ga", 0.5036, 0.0063, 0.999], ["Ga", 0.6703, 0.3308, 0.0031], ["Ga", 0.8291, 0.6659, 0.0004], ["Ga", 0.8377, 0.1667, 0.9998], ["N", 0.1703, 0.6665, 0.0123], ["N", 0.3308, 0.0002, 0.0122], ["N", 0.1676, 0.1663, 0.0138], ["N", 0.3345, 0.4981, 0.0121], ["N", 0.5005, 0.835, 0.0108], ["N", 0.4998, 0.3287, 0.0127], ["N", 0.6627, 0.6617, 0.0142], ["N", 0.8377, 0.0028, 0.0144], ["N", 0.67, 0.1643, 0.0142], ["N", 0.8346, 0.4999, 0.0143], ["N", 0.9977, 0.8325, 0.0134], ["N", 0.001, 0.334, 0.0137], ["Ga", 0.1674, 0.665, 0.0535], ["Ga", 0.3344, 0.0019, 0.0535], ["Ga", 0.1667, 0.1667, 0.0532], ["Ga", 0.3335, 0.4994, 0.0525], ["Ga", 0.5, 0.8334, 0.0523], ["Ga", 0.4995, 0.333, 0.0532], ["Ga", 0.6659, 0.6654, 0.0536], ["Ga", 0.8345, 0.001, 0.0537], ["Ga", 0.6678, 0.166, 0.0538], ["Ga", 0.834, 0.5004, 0.0538], ["Ga", 0.9982, 0.8337, 0.0539], ["Ga", 1.0, 0.3327, 0.0534], ["N", 0.0, 0.5, 0.0666], ["N", 0.1667, 0.8333, 0.0666], ["N", 0.0, 0.0, 0.0666], ["N", 0.1667, 0.3333, 0.0666], ["N", 0.3333, 0.6667, 0.0666], ["N", 0.3333, 0.1667, 0.0666], ["N", 0.5, 0.5, 0.0666], ["N", 0.6667, 0.8333, 0.0666], ["N", 0.5, 0.0, 0.0666], ["N", 0.6667, 0.3333, 0.0666], ["N", 0.8333, 0.6667, 0.0666], ["N", 0.8333, 0.1667, 0.0666], ["Ga", 0.0, 0.5, 0.1069], ["Ga", 0.1667, 0.8333, 0.1069], ["Ga", 0.0, 0.0, 0.1069], ["Ga", 0.1667, 0.3333, 0.1069], ["Ga", 0.3333, 0.6667, 0.1069], ["Ga", 0.3333, 0.1667, 0.1069], ["Ga", 0.5, 0.5, 0.1069], ["Ga", 0.6667, 0.8333, 0.1069], ["Ga", 0.5, 0.0, 0.1069], ["Ga", 0.6667, 0.3333, 0.1069], ["Ga", 0.8333, 0.6667, 0.1069], ["Ga", 0.8333, 0.1667, 0.1069], ["N", 0.1667, 0.6667, 0.1201], ["N", 0.3333, 1.0, 0.1201], ["N", 0.1667, 0.1667, 0.1201], ["N", 0.3333, 0.5, 0.1201], ["N", 0.5, 0.8333, 0.1201], ["N", 0.5, 0.3333, 0.1201], ["N", 0.6667, 0.6667, 0.1201], ["N", 0.8333, 1.0, 0.1201], ["N", 0.6667, 0.1667, 0.1201], ["N", 0.8333, 0.5, 0.1201], ["N", 0.0, 0.8333, 0.1201], ["N", 1.0, 0.3333, 0.1201], ["Ga", 0.1667, 0.6667, 0.1603], ["Ga", 0.3333, 1.0, 0.1603], ["Ga", 0.1667, 0.1667, 0.1603], ["Ga", 0.3333, 0.5, 0.1603], ["Ga", 0.5, 0.8333, 0.1603], ["Ga", 0.5, 0.3333, 0.1603], ["Ga", 0.6667, 0.6667, 0.1603], ["Ga", 0.8333, 1.0, 0.1603], ["Ga", 0.6667, 0.1667, 0.1603], ["Ga", 0.8333, 0.5, 0.1603], ["Ga", 0.0, 0.8333, 0.1603], ["Ga", 1.0, 0.3333, 0.1603], ["N", 0.0, 0.5, 0.1735], ["N", 0.1667, 0.8333, 0.1735], ["N", 0.0, 0.0, 0.1735], ["N", 0.1667, 0.3333, 0.1735], ["N", 0.3333, 0.6667, 0.1735], ["N", 0.3333, 0.1667, 0.1735], ["N", 0.5, 0.5, 0.1735], ["N", 0.6667, 0.8333, 0.1735], ["N", 0.5, 0.0, 0.1735], ["N", 0.6667, 0.3333, 0.1735], ["N", 0.8333, 0.6667, 0.1735], ["N", 0.8333, 0.1667, 0.1735], ["Ga", 0.0, 0.5, 0.2138], ["Ga", 0.1667, 0.8333, 0.2138], ["Ga", 0.0, 0.0, 0.2138], ["Ga", 0.1667, 0.3333, 0.2138], ["Ga", 0.3333, 0.6667, 0.2138], ["Ga", 0.3333, 0.1667, 0.2138], ["Ga", 0.5, 0.5, 0.2138], ["Ga", 0.6667, 0.8333, 0.2138], ["Ga", 0.5, 0.0, 0.2138], ["Ga", 0.6667, 0.3333, 0.2138], ["Ga", 0.8333, 0.6667, 0.2138], ["Ga", 0.8333, 0.1667, 0.2138], ["N", 0.1667, 0.6667, 0.2269], ["N", 0.3333, 1.0, 0.2269], ["N", 0.1667, 0.1667, 0.2269], ["N", 0.3333, 0.5, 0.2269], ["N", 0.5, 0.8333, 0.2269], ["N", 0.5, 0.3333, 0.2269], ["N", 0.6667, 0.6667, 0.2269], ["N", 0.8333, 1.0, 0.2269], ["N", 0.6667, 0.1667, 0.2269], ["N", 0.8333, 0.5, 0.2269], ["N", 0.0, 0.8333, 0.2269], ["N", 1.0, 0.3333, 0.2269], ["H", 0.3333, 1.0, 0.2479], ["H", 0.1667, 0.1667, 0.2479], ["H", 0.3333, 0.5, 0.2479], ["H", 0.5, 0.8333, 0.2479], ["H", 0.6667, 0.6667, 0.2479], ["H", 0.6667, 0.1667, 0.2479], ["H", 0.8333, 0.5, 0.2479], ["H", 0.0, 0.8333, 0.2479], ["H", 1.0, 0.3333, 0.2479], ["Si", 0.7659, 0.6266, 0.6454], ["O", 0.9887, 0.4078, 0.8544], ["Si", 0.3821, 0.7546, 0.9367], ["O", 0.7374, 0.291, 0.8341], ["O", 0.7073, 0.3401, 0.6165], ["O", 0.3246, 0.8358, 0.7301], ["O", 0.1094, 0.3438, 0.758], ["O", 0.3159, 0.2156, 0.9592], ["O", 0.943, 0.2543, 0.9115], ["O", 0.9428, 0.3662, 0.8004], ["O", 0.6824, 0.1566, 0.9226], ["O", 0.6452, 0.0666, 0.6522], ["Ge", 0.4235, 0.9416, 0.8198], ["O", 0.9914, 0.4888, 0.9625], ["O", 0.8578, 0.3349, 0.6669], ["Si", 0.149, 0.1699, 0.9503], ["Si", 0.2314, 0.9081, 0.7226], ["Ge", 0.8709, 0.9379, 0.7287], ["O", 0.7127, 0.8526, 0.7112], ["Ge", 0.0739, 0.2404, 0.8943], ["O", 0.4202, 0.9647, 0.6116], ["O", 0.8866, 0.0795, 0.747], ["O", 0.1156, 0.5717, 0.7266], ["O", 0.3711, 0.6465, 0.7502], ["O", 0.2901, 0.2786, 0.8578], ["Ge", 0.4546, 0.36, 0.9377], ["O", 0.1907, 0.3353, 0.615], ["Ge", 0.1045, 0.3861, 0.7924], ["O", 0.1409, 0.2847, 0.8145], ["O", 0.5162, 0.2535, 0.9253], ["O", 0.1651, 0.9363, 0.7503], ["O", 0.1648, 0.0707, 0.8253], ["Ge", 0.5748, 0.5613, 0.8199], ["Ge", 0.333, 0.4913, 0.6307], ["O", 0.4966, 0.0757, 0.9651], ["O", 0.454, 0.849, 0.7941], ["Ge", 0.7965, 0.346, 0.6997], ["O", 0.8776, 0.0534, 0.6631], ["O", 0.828, 0.1479, 0.9629], ["O", 0.4915, 0.917, 0.8512], ["Ge", 0.575, 0.277, 0.8315], ["O", 0.5646, 0.5895, 0.6977], ["O", 0.68, 0.8949, 0.6146], ["O", 0.5636, 0.7788, 0.6649], ["Ge", 0.8309, 0.6679, 0.907], ["O", 0.3266, 0.6346, 0.9599], ["O", 0.0935, 0.7815, 0.7068], ["Si", 0.8963, 0.41, 0.8287], ["O", 0.798, 0.5016, 0.9181], ["O", 0.8021, 0.9936, 0.9188], ["O", 0.0466, 0.2496, 0.7006], ["Ge", 0.4487, 0.3949, 0.8723], ["O", 0.5305, 0.4924, 0.9615], ["Ge", 0.98, 0.2492, 0.7335], ["O", 0.5616, 0.4003, 0.8106], ["O", 0.8615, 0.5241, 0.7079], ["Si", 0.0169, 0.115, 0.6817], ["O", 0.4772, 0.5664, 0.6097], ["Si", 0.0067, 0.6301, 0.7231], ["Si", 0.1209, 0.9096, 0.823], ["Ge", 0.1272, 0.5203, 0.8751], ["O", 0.0766, 0.5992, 0.9004], ["O", 0.0206, 0.0245, 0.6136], ["O", 0.4332, 0.4282, 0.907], ["O", 0.1536, 0.1576, 0.6628], ["Si", 0.0155, 0.8194, 0.7635], ["O", 0.0283, 0.1493, 0.8627], ["O", 0.1483, 0.1709, 0.9169], ["Ge", 0.8501, 0.5004, 0.9515], ["O", 0.4816, 0.1176, 0.8141], ["O", 0.8801, 0.5797, 0.651], ["O", 0.7568, 0.8325, 0.9692], ["O", 0.7498, 0.6935, 0.8202], ["Ge", 0.4735, 0.0168, 0.6451], ["O", 0.8831, 0.829, 0.7521], ["Ge", 0.1505, 0.776, 0.9103], ["O", 0.5418, 0.3075, 0.8654], ["Si", 0.6601, 0.7465, 0.6856], ["O", 0.0545, 0.0178, 0.9633], ["O", 0.503, 0.6131, 0.7942], ["O", 0.3926, 0.7272, 0.9035], ["O", 0.2573, 0.651, 0.8547], ["O", 0.0092, 0.4889, 0.6154], ["O", 0.7832, 0.7496, 0.6665], ["Ge", 0.8614, 0.425, 0.6364], ["O", 0.3288, 0.6405, 0.6969], ["Ge", 0.364, 0.8016, 0.8738], ["O", 0.322, 0.1796, 0.6143], ["O", 0.4445, 0.3193, 0.695], ["Ge", 0.3868, 0.729, 0.6663], ["O", 0.982, 0.6645, 0.7545], ["O", 0.8565, 0.2989, 0.7286], ["O", 0.7042, 0.7111, 0.916], ["Ge", 0.8662, 0.6752, 0.8415], ["O", 0.7003, 0.3344, 0.964], ["O", 0.3338, 0.0556, 0.7083], ["Si", 0.1524, 0.1959, 0.8396], ["O", 0.8558, 0.6489, 0.9643], ["O", 0.6169, 0.2305, 0.703], ["Ge", 0.3886, 0.6718, 0.7856], ["Ge", 0.7712, 0.0424, 0.6354], ["O", 0.6119, 0.4899, 0.6529], ["O", 0.8686, 0.1863, 0.6141], ["Ge", 0.6999, 0.8384, 0.9366], ["Si", 0.8165, 0.1388, 0.9301], ["O", 0.5487, 0.8527, 0.9439], ["O", 0.1336, 0.2955, 0.963], ["O", 0.5051, 0.5484, 0.853], ["O", 0.9114, 0.5624, 0.8255], ["O", 0.7854, 0.6158, 0.8729], ["Si", 0.2857, 0.6738, 0.7265], ["O", 0.0252, 0.8414, 0.796], ["O", 0.0011, 0.9953, 0.7033], ["O", 0.2969, 0.6262, 0.6369], ["O", 0.2444, 0.8731, 0.822], ["O", 0.3609, 0.8703, 0.6653], ["Si", 0.4973, 0.4576, 0.677], ["Si", 0.4609, 0.1834, 0.6919], ["O", 0.3557, 0.437, 0.6623], ["O", 0.0181, 0.8297, 0.8487], ["O", 0.2231, 0.5617, 0.7991], ["O", 0.0062, 0.7983, 0.9144], ["O", 0.7841, 0.6775, 0.6139], ["Si", 0.5952, 0.1938, 0.9438], ["Ge", 0.1695, 0.1619, 0.6276], ["O", 0.1915, 0.4184, 0.8887], ["O", 0.2683, 0.8131, 0.9384], ["O", 0.2672, 0.8809, 0.8845], ["O", 0.4461, 0.1445, 0.6594]]}, "structure_after_r2scan": {"lattice_angstrom": [[9.567, 5.524, 0.0], [-9.567, 5.524, 0.0], [0.0, 0.0, 48.598]], "sites_fractional": [["Ga", 0.9978, 0.4969, 0.5789], ["Ga", 0.1705, 0.8383, 0.5721], ["Ga", 0.0012, 0.0036, 0.5764], ["Ga", 0.1644, 0.332, 0.5761], ["Ga", 0.3383, 0.6691, 0.5734], ["Ga", 0.336, 0.1707, 0.5771], ["Ga", 0.504, 0.5058, 0.5767], ["Ga", 0.674, 0.8395, 0.5797], ["Ga", 0.5, 0.002, 0.5776], ["Ga", 0.6748, 0.336, 0.5802], ["Ga", 0.8274, 0.6649, 0.5791], ["Ga", 0.836, 0.1669, 0.5778], ["N", 0.1684, 0.668, 0.5654], ["N", 0.3346, 0.0044, 0.5628], ["N", 0.1695, 0.1699, 0.563], ["N", 0.3303, 0.4996, 0.5633], ["N", 0.5034, 0.8356, 0.5647], ["N", 0.5067, 0.3375, 0.5656], ["N", 0.6679, 0.673, 0.5637], ["N", 0.8363, 0.0021, 0.5633], ["N", 0.6671, 0.1667, 0.5648], ["N", 0.8364, 0.504, 0.5647], ["N", 0.9992, 0.832, 0.5652], ["N", 0.0013, 0.335, 0.5638], ["Ga", 0.1656, 0.665, 0.5235], ["Ga", 0.3349, 0.0021, 0.523], ["Ga", 0.167, 0.167, 0.5236], ["Ga", 0.3328, 0.4988, 0.5232], ["Ga", 0.5025, 0.8349, 0.524], ["Ga", 0.5021, 0.3342, 0.5249], ["Ga", 0.6672, 0.6685, 0.5242], ["Ga", 0.8332, 0.0004, 0.524], ["Ga", 0.6673, 0.1674, 0.5247], ["Ga", 0.833, 0.5004, 0.5248], ["Ga", 0.9977, 0.8326, 0.524], ["Ga", 0.9997, 0.3329, 0.524], ["N", 0.0, 0.5, 0.5107], ["N", 0.1667, 0.8333, 0.5107], ["N", 0.0, 0.0, 0.5107], ["N", 0.1667, 0.3333, 0.5107], ["N", 0.3333, 0.6667, 0.5107], ["N", 0.3333, 0.1667, 0.5107], ["N", 0.5, 0.5, 0.5107], ["N", 0.6667, 0.8333, 0.5107], ["N", 0.5, 0.0, 0.5107], ["N", 0.6667, 0.3333, 0.5107], ["N", 0.8333, 0.6667, 0.5107], ["N", 0.8333, 0.1667, 0.5107], ["Ga", 0.0, 0.5, 0.4705], ["Ga", 0.1667, 0.8333, 0.4705], ["Ga", 0.0, 0.0, 0.4705], ["Ga", 0.1667, 0.3333, 0.4705], ["Ga", 0.3333, 0.6667, 0.4705], ["Ga", 0.3333, 0.1667, 0.4705], ["Ga", 0.5, 0.5, 0.4705], ["Ga", 0.6667, 0.8333, 0.4705], ["Ga", 0.5, 0.0, 0.4705], ["Ga", 0.6667, 0.3333, 0.4705], ["Ga", 0.8333, 0.6667, 0.4705], ["Ga", 0.8333, 0.1667, 0.4705], ["N", 0.1667, 0.6667, 0.4573], ["N", 0.3333, 1.0, 0.4573], ["N", 0.1667, 0.1667, 0.4573], ["N", 0.3333, 0.5, 0.4573], ["N", 0.5, 0.8333, 0.4573], ["N", 0.5, 0.3333, 0.4573], ["N", 0.6667, 0.6667, 0.4573], ["N", 0.8333, 1.0, 0.4573], ["N", 0.6667, 0.1667, 0.4573], ["N", 0.8333, 0.5, 0.4573], ["N", 0.0, 0.8333, 0.4573], ["N", 1.0, 0.3333, 0.4573], ["Ga", 0.1667, 0.6667, 0.417], ["Ga", 0.3333, 1.0, 0.417], ["Ga", 0.1667, 0.1667, 0.417], ["Ga", 0.3333, 0.5, 0.417], ["Ga", 0.5, 0.8333, 0.417], ["Ga", 0.5, 0.3333, 0.417], ["Ga", 0.6667, 0.6667, 0.417], ["Ga", 0.8333, 1.0, 0.417], ["Ga", 0.6667, 0.1667, 0.417], ["Ga", 0.8333, 0.5, 0.417], ["Ga", 0.0, 0.8333, 0.417], ["Ga", 1.0, 0.3333, 0.417], ["N", 0.0, 0.5, 0.4038], ["N", 0.1667, 0.8333, 0.4038], ["N", 0.0, 0.0, 0.4038], ["N", 0.1667, 0.3333, 0.4038], ["N", 0.3333, 0.6667, 0.4038], ["N", 0.3333, 0.1667, 0.4038], ["N", 0.5, 0.5, 0.4038], ["N", 0.6667, 0.8333, 0.4038], ["N", 0.5, 0.0, 0.4038], ["N", 0.6667, 0.3333, 0.4038], ["N", 0.8333, 0.6667, 0.4038], ["N", 0.8333, 0.1667, 0.4038], ["Ga", 0.0, 0.5, 0.3636], ["Ga", 0.1667, 0.8333, 0.3636], ["Ga", 0.0, 0.0, 0.3636], ["Ga", 0.1667, 0.3333, 0.3636], ["Ga", 0.3333, 0.6667, 0.3636], ["Ga", 0.3333, 0.1667, 0.3636], ["Ga", 0.5, 0.5, 0.3636], ["Ga", 0.6667, 0.8333, 0.3636], ["Ga", 0.5, 0.0, 0.3636], ["Ga", 0.6667, 0.3333, 0.3636], ["Ga", 0.8333, 0.6667, 0.3636], ["Ga", 0.8333, 0.1667, 0.3636], ["N", 0.1667, 0.6667, 0.3504], ["N", 0.3333, 1.0, 0.3504], ["N", 0.1667, 0.1667, 0.3504], ["N", 0.3333, 0.5, 0.3504], ["N", 0.5, 0.8333, 0.3504], ["N", 0.5, 0.3333, 0.3504], ["N", 0.6667, 0.6667, 0.3504], ["N", 0.8333, 1.0, 0.3504], ["N", 0.6667, 0.1667, 0.3504], ["N", 0.8333, 0.5, 0.3504], ["N", 0.0, 0.8333, 0.3504], ["N", 1.0, 0.3333, 0.3504], ["H", 0.3333, 1.0, 0.3294], ["H", 0.1667, 0.1667, 0.3294], ["H", 0.3333, 0.5, 0.3294], ["H", 0.5, 0.8333, 0.3294], ["H", 0.6667, 0.6667, 0.3294], ["H", 0.6667, 0.1667, 0.3294], ["H", 0.8333, 0.5, 0.3294], ["H", 0.0, 0.8333, 0.3294], ["H", 1.0, 0.3333, 0.3294], ["Ga", 0.9992, 0.4967, 0.9998], ["Ga", 0.1632, 0.8301, 0.0048], ["Ga", 0.9978, 0.9981, 0.9997], ["Ga", 0.1629, 0.3301, 0.9997], ["Ga", 0.3344, 0.6612, 0.9973], ["Ga", 0.3294, 0.1673, 0.9991], ["Ga", 0.5009, 0.496, 0.9987], ["Ga", 0.6709, 0.8324, 0.0007], ["Ga", 0.5023, 0.0045, 0.9994], ["Ga", 0.6688, 0.329, 0.0032], ["Ga", 0.8278, 0.6639, 0.0006], ["Ga", 0.8359, 0.1648, 0.9997], ["N", 0.169, 0.6652, 0.0122], ["N", 0.33, 0.9994, 0.0124], ["N", 0.1667, 0.1654, 0.014], ["N", 0.3336, 0.4967, 0.0121], ["N", 0.4996, 0.8336, 0.0109], ["N", 0.4988, 0.3274, 0.0127], ["N", 0.6617, 0.6602, 0.0142], ["N", 0.8359, 0.0005, 0.0142], ["N", 0.6692, 0.1632, 0.0143], ["N", 0.8336, 0.4981, 0.0144], ["N", 0.9971, 0.8309, 0.0134], ["N", 0.9996, 0.3328, 0.0135], ["Ga", 0.1671, 0.665, 0.0533], ["Ga", 0.334, 0.0016, 0.0535], ["Ga", 0.1667, 0.1668, 0.0533], ["Ga", 0.3334, 0.4992, 0.0525], ["Ga", 0.4999, 0.8332, 0.0523], ["Ga", 0.4993, 0.3329, 0.0532], ["Ga", 0.6656, 0.6653, 0.0536], ["Ga", 0.8341, 0.0007, 0.0535], ["Ga", 0.6677, 0.1659, 0.0538], ["Ga", 0.8338, 0.5001, 0.0538], ["Ga", 0.9984, 0.8334, 0.0538], ["Ga", 0.9997, 0.3327, 0.0532], ["N", 0.0, 0.5, 0.0666], ["N", 0.1667, 0.8333, 0.0666], ["N", 0.0, 0.0, 0.0666], ["N", 0.1667, 0.3333, 0.0666], ["N", 0.3333, 0.6667, 0.0666], ["N", 0.3333, 0.1667, 0.0666], ["N", 0.5, 0.5, 0.0666], ["N", 0.6667, 0.8333, 0.0666], ["N", 0.5, 0.0, 0.0666], ["N", 0.6667, 0.3333, 0.0666], ["N", 0.8333, 0.6667, 0.0666], ["N", 0.8333, 0.1667, 0.0666], ["Ga", 0.0, 0.5, 0.1069], ["Ga", 0.1667, 0.8333, 0.1069], ["Ga", 0.0, 0.0, 0.1069], ["Ga", 0.1667, 0.3333, 0.1069], ["Ga", 0.3333, 0.6667, 0.1069], ["Ga", 0.3333, 0.1667, 0.1069], ["Ga", 0.5, 0.5, 0.1069], ["Ga", 0.6667, 0.8333, 0.1069], ["Ga", 0.5, 0.0, 0.1069], ["Ga", 0.6667, 0.3333, 0.1069], ["Ga", 0.8333, 0.6667, 0.1069], ["Ga", 0.8333, 0.1667, 0.1069], ["N", 0.1667, 0.6667, 0.1201], ["N", 0.3333, 1.0, 0.1201], ["N", 0.1667, 0.1667, 0.1201], ["N", 0.3333, 0.5, 0.1201], ["N", 0.5, 0.8333, 0.1201], ["N", 0.5, 0.3333, 0.1201], ["N", 0.6667, 0.6667, 0.1201], ["N", 0.8333, 1.0, 0.1201], ["N", 0.6667, 0.1667, 0.1201], ["N", 0.8333, 0.5, 0.1201], ["N", 0.0, 0.8333, 0.1201], ["N", 1.0, 0.3333, 0.1201], ["Ga", 0.1667, 0.6667, 0.1603], ["Ga", 0.3333, 1.0, 0.1603], ["Ga", 0.1667, 0.1667, 0.1603], ["Ga", 0.3333, 0.5, 0.1603], ["Ga", 0.5, 0.8333, 0.1603], ["Ga", 0.5, 0.3333, 0.1603], ["Ga", 0.6667, 0.6667, 0.1603], ["Ga", 0.8333, 1.0, 0.1603], ["Ga", 0.6667, 0.1667, 0.1603], ["Ga", 0.8333, 0.5, 0.1603], ["Ga", 0.0, 0.8333, 0.1603], ["Ga", 1.0, 0.3333, 0.1603], ["N", 0.0, 0.5, 0.1735], ["N", 0.1667, 0.8333, 0.1735], ["N", 0.0, 0.0, 0.1735], ["N", 0.1667, 0.3333, 0.1735], ["N", 0.3333, 0.6667, 0.1735], ["N", 0.3333, 0.1667, 0.1735], ["N", 0.5, 0.5, 0.1735], ["N", 0.6667, 0.8333, 0.1735], ["N", 0.5, 0.0, 0.1735], ["N", 0.6667, 0.3333, 0.1735], ["N", 0.8333, 0.6667, 0.1735], ["N", 0.8333, 0.1667, 0.1735], ["Ga", 0.0, 0.5, 0.2138], ["Ga", 0.1667, 0.8333, 0.2138], ["Ga", 0.0, 0.0, 0.2138], ["Ga", 0.1667, 0.3333, 0.2138], ["Ga", 0.3333, 0.6667, 0.2138], ["Ga", 0.3333, 0.1667, 0.2138], ["Ga", 0.5, 0.5, 0.2138], ["Ga", 0.6667, 0.8333, 0.2138], ["Ga", 0.5, 0.0, 0.2138], ["Ga", 0.6667, 0.3333, 0.2138], ["Ga", 0.8333, 0.6667, 0.2138], ["Ga", 0.8333, 0.1667, 0.2138], ["N", 0.1667, 0.6667, 0.2269], ["N", 0.3333, 1.0, 0.2269], ["N", 0.1667, 0.1667, 0.2269], ["N", 0.3333, 0.5, 0.2269], ["N", 0.5, 0.8333, 0.2269], ["N", 0.5, 0.3333, 0.2269], ["N", 0.6667, 0.6667, 0.2269], ["N", 0.8333, 1.0, 0.2269], ["N", 0.6667, 0.1667, 0.2269], ["N", 0.8333, 0.5, 0.2269], ["N", 0.0, 0.8333, 0.2269], ["N", 1.0, 0.3333, 0.2269], ["H", 0.3333, 1.0, 0.2479], ["H", 0.1667, 0.1667, 0.2479], ["H", 0.3333, 0.5, 0.2479], ["H", 0.5, 0.8333, 0.2479], ["H", 0.6667, 0.6667, 0.2479], ["H", 0.6667, 0.1667, 0.2479], ["H", 0.8333, 0.5, 0.2479], ["H", 0.0, 0.8333, 0.2479], ["H", 1.0, 0.3333, 0.2479], ["Si", 0.763, 0.6141, 0.6464], ["O", 0.976, 0.3993, 0.855], ["Si", 0.3705, 0.7472, 0.9362], ["O", 0.7278, 0.2794, 0.8341], ["O", 0.707, 0.3338, 0.6168], ["O", 0.3204, 0.8244, 0.731], ["O", 0.108, 0.33, 0.7594], ["O", 0.3085, 0.2088, 0.9595], ["O", 0.9388, 0.2493, 0.9122], ["O", 0.935, 0.3501, 0.8012], ["O", 0.6778, 0.1523, 0.9226], ["O", 0.6464, 0.0534, 0.6542], ["Ge", 0.4132, 0.9328, 0.8196], ["O", 0.9871, 0.4883, 0.9622], ["O", 0.8573, 0.3247, 0.6669], ["Si", 0.1422, 0.1654, 0.9503], ["Si", 0.2278, 0.8969, 0.7233], ["Ge", 0.8683, 0.9263, 0.7283], ["O", 0.7103, 0.8461, 0.7108], ["Ge", 0.0661, 0.2333, 0.894], ["O", 0.4311, 0.967, 0.6121], ["O", 0.8883, 0.0684, 0.747], ["O", 0.1129, 0.5593, 0.7274], ["O", 0.3698, 0.6363, 0.75], ["O", 0.2718, 0.251, 0.861], ["Ge", 0.4474, 0.3519, 0.9378], ["O", 0.1929, 0.3277, 0.6157], ["Ge", 0.0997, 0.3786, 0.7932], ["O", 0.1507, 0.2939, 0.8168], ["O", 0.5083, 0.2445, 0.9258], ["O", 0.1585, 0.9242, 0.7507], ["O", 0.1426, 0.0589, 0.8246], ["Ge", 0.5606, 0.5463, 0.8202], ["Ge", 0.3369, 0.4816, 0.6317], ["O", 0.493, 0.069, 0.9653], ["O", 0.4428, 0.8386, 0.7942], ["Ge", 0.7962, 0.3339, 0.7], ["O", 0.8843, 0.0515, 0.6632], ["O", 0.8215, 0.1411, 0.963], ["O", 0.4794, 0.9088, 0.8513], ["Ge", 0.5661, 0.2652, 0.8311], ["O", 0.5619, 0.5804, 0.6989], ["O", 0.6881, 0.8878, 0.6155], ["O", 0.5592, 0.7647, 0.6649], ["Ge", 0.8182, 0.6582, 0.9059], ["O", 0.3223, 0.6316, 0.9603], ["O", 0.0909, 0.7691, 0.7074], ["Si", 0.8864, 0.3983, 0.8287], ["O", 0.7839, 0.4937, 0.9184], ["O", 0.7949, 0.9877, 0.9186], ["O", 0.0558, 0.2403, 0.7015], ["Ge", 0.4348, 0.3758, 0.8725], ["O", 0.5227, 0.4851, 0.9614], ["Ge", 0.9838, 0.2387, 0.7339], ["O", 0.5514, 0.3879, 0.8105], ["O", 0.8591, 0.5106, 0.7086], ["Si", 0.0212, 0.1056, 0.6823], ["O", 0.4827, 0.5491, 0.6114], ["Si", 0.004, 0.6176, 0.7237], ["Si", 0.1074, 0.8998, 0.8231], ["Ge", 0.1161, 0.5118, 0.8752], ["O", 0.0642, 0.5902, 0.9006], ["O", 0.017, 0.0222, 0.6136], ["O", 0.426, 0.4174, 0.9069], ["O", 0.1575, 0.1456, 0.6632], ["Si", 0.0084, 0.8062, 0.7637], ["O", 0.0129, 0.1415, 0.8626], ["O", 0.1404, 0.1651, 0.917], ["Ge", 0.8434, 0.4964, 0.9513], ["O", 0.4752, 0.1082, 0.8129], ["O", 0.8795, 0.5701, 0.6522], ["O", 0.7411, 0.8218, 0.9681], ["O", 0.7349, 0.68, 0.8205], ["Ge", 0.478, 0.012, 0.646], ["O", 0.8763, 0.8144, 0.7516], ["Ge", 0.1383, 0.7672, 0.9103], ["O", 0.5289, 0.2902, 0.8651], ["Si", 0.6564, 0.7356, 0.6859], ["O", 0.0457, 0.0144, 0.9636], ["O", 0.4849, 0.5967, 0.7952], ["O", 0.374, 0.7146, 0.9032], ["O", 0.2423, 0.6433, 0.8543], ["O", 0.0083, 0.4849, 0.6156], ["O", 0.7796, 0.7382, 0.6671], ["Ge", 0.8607, 0.417, 0.6369], ["O", 0.323, 0.6319, 0.6967], ["Ge", 0.3499, 0.7931, 0.8735], ["O", 0.3177, 0.1643, 0.6144], ["O", 0.444, 0.3089, 0.6969], ["Ge", 0.3844, 0.7204, 0.6662], ["O", 0.9779, 0.6521, 0.755], ["O", 0.8588, 0.2854, 0.7282], ["O", 0.6934, 0.7049, 0.9144], ["Ge", 0.8546, 0.6615, 0.8407], ["O", 0.6966, 0.3285, 0.9642], ["O", 0.3331, 0.0441, 0.7091], ["Si", 0.1407, 0.1863, 0.8403], ["O", 0.8461, 0.6425, 0.9644], ["O", 0.617, 0.2191, 0.7041], ["Ge", 0.3784, 0.6626, 0.7855], ["Ge", 0.7742, 0.037, 0.6361], ["O", 0.6114, 0.4769, 0.655], ["O", 0.8636, 0.1823, 0.6146], ["Ge", 0.688, 0.8307, 0.9355], ["Si", 0.8105, 0.1328, 0.9301], ["O", 0.5383, 0.8487, 0.9418], ["O", 0.1304, 0.2929, 0.9631], ["O", 0.4858, 0.5271, 0.8529], ["O", 0.8999, 0.5497, 0.8243], ["O", 0.7748, 0.5984, 0.8722], ["Si", 0.2824, 0.6632, 0.7267], ["O", 0.0135, 0.8267, 0.7962], ["O", 0.9996, 0.9815, 0.7032], ["O", 0.3003, 0.6172, 0.6364], ["O", 0.2355, 0.8703, 0.8231], ["O", 0.3589, 0.8615, 0.6646], ["Si", 0.4957, 0.4465, 0.6787], ["Si", 0.4611, 0.1735, 0.6932], ["O", 0.3548, 0.426, 0.6635], ["O", 0.0049, 0.8165, 0.8487], ["O", 0.2089, 0.5581, 0.7976], ["O", 0.9926, 0.7881, 0.9142], ["O", 0.78, 0.6602, 0.6145], ["Si", 0.5905, 0.1877, 0.944], ["Ge", 0.1688, 0.1529, 0.628], ["O", 0.1835, 0.4112, 0.8881], ["O", 0.2545, 0.8029, 0.9387], ["O", 0.256, 0.8744, 0.8849], ["O", 0.4492, 0.1383, 0.6605]]}, "definitions": "The barrier for holes is the channel's valence edge less the insulator's, and that for electrons is the insulator's conduction edge less the channel's. By our own rule, the glass's valence edge passes over one filled level for every 20 anions, which in oxides usually puts it 0.2 to 0.7 eV under the highest, and with nitrogen can put it further. Its conduction edge passes over up to as many empty levels that are spread over fewer than ten atoms.", "run_times": ["r²SCAN and HSE06 on the channel's crystal (4 atoms): 11 s on 16 vCPUs (Intel Xeon).", "melt, quench and vibrations of the glass with PET-MAD, 6 runs (114 atoms): 2,387 to 2,602 s each on 4 vCPUs (AMD EPYC).", "r²SCAN relaxation of the glass in the DFT code, 6 runs (114 atoms): 89 to 183 s each on 16 vCPUs (AMD EPYC).", "levels of the glass in the DFT code, once with HSE06 and twice with dielectric-dependent PBE0, 6 runs (114 atoms): 333 to 648 s each on 16 vCPUs (AMD EPYC, Intel Xeon).", "melt and quench of the insulator on the channel with PET-MAD, 10 runs (297 atoms): 989 to 3,298 s each on 16 vCPUs (AMD EPYC, Intel Xeon).", "r²SCAN relaxation of the stack in the DFT code, 10 runs (387 atoms): 531 to 1,775 s each on 16 vCPUs (AMD EPYC, Intel Xeon)."]}